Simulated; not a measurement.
{"formula": "Ba6BiB3S12", "space_group": "P2_1/c", "property": "relaxed structure and ground state", "method": {"name": "rev-vdW-DF2", "program": "VASP 6.6.1", "in_general": "The crystal is relaxed with density functional theory in VASP, a plane-wave PAW code, using rev-vdW-DF2, a nonlocal van der Waals functional, with spin. DFT starts from a learned potential's guess (PET-MAD or PET-OMat) where that lies near the starting structure, and from the starting structure too where the guess goes far. A few collinear magnetic orders are tried wherever a moment survives, and the relaxation keeps the starting symmetry unless such an order lowers it. All this is at 0 K, for perfectly ordered crystals, without zero-point energy, spin–orbit coupling or a Hubbard U. VASP gives the energies, forces and stresses, and our own optimiser moves the atoms and the cell, with the stress corrected for the finite cutoff.", "caveats": ["Spin–orbit coupling, which is left out, may narrow this gap. In our tests on 266 insulators with bismuth, pooled over methods from PBE and r²SCAN to hybrids and G₀W₀, it took 0.45 eV off the gap in the median, and up to 1.7."]}, "structure": {"cell": {"a": 12.871, "b": 21.08, "c": 8.336, "beta": 101.48}, "sites": [["Ba", "4e", 0.0119, 0.1577, 0.3673], ["Ba", "4e", 0.109, 0.6328, 0.6616], ["Ba", "4e", 0.2633, 0.0823, 0.0654], ["Ba", "4e", 0.27, 0.0123, 0.5539], ["Ba", "4e", 0.3673, 0.6383, 0.4075], ["Ba", "4e", 0.4852, 0.6661, 0.972], ["Bi", "4e", 0.2605, 0.2434, 0.7413], ["B", "4e", 0.0575, 0.0066, 0.7696], ["B", "4e", 0.2376, 0.7205, 0.0303], ["B", "4e", 0.471, 0.5317, 0.7336], ["S", "4e", 0.079, 0.0182, 0.2419], ["S", "4e", 0.0942, 0.0862, 0.7105], ["S", "4e", 0.1091, 0.2053, 0.0235], ["S", "4e", 0.136, 0.7366, 0.3927], ["S", "4e", 0.1658, 0.5475, 0.351], ["S", "4e", 0.2282, 0.6344, 0.0353], ["S", "4e", 0.2633, 0.1528, 0.424], ["S", "4e", 0.3359, 0.5574, 0.7339], ["S", "4e", 0.349, 0.7408, 0.6636], ["S", "4e", 0.4084, 0.206, 0.1091], ["S", "4e", 0.434, 0.089, 0.8167], ["S", "4e", 0.4947, 0.5498, 0.2069]], "relaxed_in": "rev-vdW-DF2", "starting_structure": "a measured one from the Crystallography Open Database", "before_relaxation": {"space_group": "P2_1/c", "cell": {"a": 12.946, "b": 21.17, "c": 8.421, "beta": 101.69}, "sites": [["Ba", "4e", 0.0121, 0.1581, 0.3697], ["Ba", "4e", 0.1096, 0.6322, 0.659], ["Ba", "4e", 0.2637, 0.0824, 0.0614], ["Ba", "4e", 0.2684, 0.012, 0.5496], ["Ba", "4e", 0.369, 0.6377, 0.4052], ["Ba", "4e", 0.4862, 0.6665, 0.9697], ["Bi", "4e", 0.26, 0.247, 0.738], ["B", "4e", 0.057, 0.0057, 0.7698], ["B", "4e", 0.2371, 0.7207, 0.0279], ["B", "4e", 0.472, 0.5306, 0.7349], ["S", "4e", 0.0785, 0.0187, 0.2383], ["S", "4e", 0.0923, 0.0848, 0.7096], ["S", "4e", 0.1096, 0.2049, 0.0266], ["S", "4e", 0.135, 0.7372, 0.3934], ["S", "4e", 0.1645, 0.5486, 0.3459], ["S", "4e", 0.2303, 0.6353, 0.0316], ["S", "4e", 0.2629, 0.1525, 0.4189], ["S", "4e", 0.3371, 0.5563, 0.7297], ["S", "4e", 0.3468, 0.74, 0.659], ["S", "4e", 0.4086, 0.206, 0.1158], ["S", "4e", 0.4334, 0.0874, 0.8146], ["S", "4e", 0.4934, 0.5497, 0.2036]]}}, "values": {"volume_Å3_per_atom": 25.19, "density_g_per_cm3": 4.35, "formation_energy_eV_per_atom": -1.522, "band_gap_eV": 2.46, "least_direct_gap_eV": 2.46, "magnetic_order": "none"}, "measured": ["The calculation began from the structure of COD 4342933 (Li et al., Inorganic Chemistry, 2015, doi:10.1021/acs.inorgchem.5b00189)."], "notes_on_the_results": {"notes": ["Relaxed Ba₆BiB₃S₁₂: space group P2_1/c, 88 atoms in the primitive cell, 25.19 Å³ per atom, 4.35 g/cm³", "Neighbours: Ba1 has 9 S at 3.07 to 3.76 Å. Ba2 has 9 S (8 at 3.17 to 3.35 and 1 at 3.83 Å) [1 more S at 4.45 Å]. Ba3 and Ba6 have 9 S at 3.12 to 3.59 Å. Ba4 has 8 S at 3.14 to 3.30 Å. Ba5 has 9 S at 3.08 to 3.61 Å. Bi has 6 S (3 at 2.61 to 2.66 and 3 at 3.27 to 3.44 Å) [BiS₃ trigonal pyramid; 2 more S at 3.92 to 3.93 Å]. B1, B2 and B3 have 3 S at 1.80 to 1.84 Å. S1, S2, S11 and S12 have 1 B at 1.82 to 1.84 Å and 4 Ba at 3.12 to 3.38 Å. S3 has 1 Bi at 2.62 Å and 4 Ba at 3.24 to 3.49 Å. S4, S5, S6 and S8 have 1 B at 1.80 to 1.82 Å and 5 Ba at 3.07 to 3.76 Å. S7 and S10 have 2 Bi (1 at 2.61 to 2.66 and 1 at 3.27 to 3.36 Å) and 4 Ba at 3.15 to 3.59 Å. S9 has 1 B at 1.82 Å and 5 Ba (4 at 3.08 to 3.25 and 1 at 3.83 Å). The shortest Ba–B distance is 3.45 Å and Ba–Bi 3.96 Å.", "DFT ends in this structure both from the starting structure and from a learned potential's guess.", "Formation energy: −1.522 eV per atom, from bcc Ba (space group Im-3m), rhombohedral Bi (space group R-3m), α-rhombohedral B (space group R-3m) and orthorhombic S₈ (space group Fddd).", "Magnetism: no moments survive from a start with parallel spins.", "Band gap (rev-vdW-DF2): 2.46 eV, direct, at a point near k = (0.05, 0, −0.1). Spin–orbit coupling, which is left out, may narrow this gap. In our tests on 266 insulators with bismuth, pooled over methods from PBE and r²SCAN to hybrids and G₀W₀, it took 0.45 eV off the gap in the median, and up to 1.7. Here k is in the reciprocal axes of the conventional cell."]}, "run_times": {"this_calculation": ["The learned potential PET-MAD, first guess at the structure, which DFT may not use (88 atoms): 37 s on 4 vCPUs (AMD EPYC).", "VASP, rev-vdW-DF2 single point, 3 runs (88 atoms): from 18 min (4 k-points, spin-polarised, light settings) to 32 min (12 k-points) on 32 vCPUs (AMD EPYC), summing to 76 min.", "The learned potential PET-OMat, finite-difference Hessian to precondition DFT's relaxation, 2 runs (88 atoms): 34 to 35 s each on 4 vCPUs (AMD EPYC).", "VASP, rev-vdW-DF2 relaxation, 2 runs (88 atoms): 49 min (3 k-points, 4 steps) and 65 min (4 k-points, 5 steps) on 32 vCPUs (AMD EPYC).", "VASP, rev-vdW-DF2 single point with band energies (88 atoms, 6 k-points, bands at 125 k-points): 7.1 h on 32 vCPUs (AMD EPYC).", "Together these used 330 vCPU-hours."]}}